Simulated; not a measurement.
{"formula": "Gd2CCl2", "space_group": "P-3m1", "property": "magnetic ground state among collinear orders", "method": {"name": "r²SCAN+rVV10", "program": "dft", "known_error": "On compounds whose moments are Gd's in our tests, it told rightly whether a magnet has a net moment or is an antiferromagnet in 74 of 88, and gave a net moment to 14 of the 68 antiferromagnets. Its competing phases and elements may have used one too. Put on one zero, their energies agreed within 0.13 meV per atom in nine of ten, but about one magnetic run in fifty ended in another state."}, "notes": ["The moments are spins alone, and a site's is that within a sphere whose radius is about 0.4 of its atom's shortest bond."], "caution": "Some of these results are doubtful; see the notes after them.", "values": {"magnetic_order": "antiferromagnetic", "kind_of_order_is_decided_in_this_method": false, "net_moment_μB_per_formula_unit": 0.0, "site_moments_μB": {"Gd": [6.96, -6.96]}, "list_of_orders": [{"order": "the ground state's order (spins opposed in 1/3 of the Gd–Gd pairs at 3.49 Å and 1/3 at 6.83 Å)", "energy_meV_per_magnetic_atom": -0.7}, {"order": "spins opposed in 1/3 of the Gd–Gd pairs at 3.49 Å and 2/3 at 6.83 Å", "energy_meV_per_magnetic_atom": -0.7}, {"order": "spins opposed in none of the Gd–Gd pairs at 3.49 Å and all at 6.83 Å", "energy_meV_per_magnetic_atom": 0.0}, {"order": "parallel spins", "energy_meV_per_magnetic_atom": 0}, {"order": "spins opposed in all of the Gd–Gd pairs at 3.49 Å and none at 6.83 Å", "energy_meV_per_magnetic_atom": 3.5}]}, "structure": {"cell": {"a": 3.751, "c": 9.214}, "sites": [["Gd", "2d", "1/3", "2/3", 0.1486], ["C", "1a", 0, 0, 0], ["Cl", "2d", "1/3", "2/3", 0.6617]], "relaxed_in": "r²SCAN+rVV10", "starting_structure": "a measured one from the Crystallography Open Database"}, "ground_state": {"method": "r²SCAN+rVV10", "program": "dft", "energy_above_hull_meV_per_atom": 13}, "notes_on_the_results": {"notes": ["By their coarse meshes of k-points, the list's energies can be several meV off.", "The magnetic order is undecided, since the lowest states are too close to rank with confidence. One of them has a net moment of 14.0 μB per formula unit, and the values are for another. Spins are opposed in 1/3 of the Gd–Gd pairs at 3.49 Å and in 2/3 at 3.75 Å. The spins form (100) layers 1.1 to 2.2 Å apart, two up and two down.", "This is the lowest state found from nine collinear starts. The list's distances and energies, per Gd, are from rougher runs with fewer k-points, on the structure relaxed from parallel spins. With the two compared states relaxed and with the full k-points, this state lies 0.4 meV per Gd below parallel spins. The gap depends on the order: in r²SCAN+rVV10 and on the same k-points, another state, with a net moment of 14.0 μB per formula unit, has a gap that is 0.40 eV narrower. The list leaves out further states, from +3.7 up.", "At its size, the gap in r²SCAN+rVV10 is typically 20 to 40% too narrow, by our tests, and can be under half the real one."]}}